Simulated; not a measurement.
{"formula": "C8H2Br4S2", "space_group": "C2/c", "property": "Bader charges", "method": {"name": "r²SCAN+rVV10, with Bader's analysis of the density", "program": "our DFT code", "known_error": "In our tests on over 100 crystals, our DFT code's and VASP's mean charges of an element differed by 0.01 e in the median, and by about 0.3 e at most, in perchlorates, where our DFT code's match a calculation with all the electrons."}, "notes": ["Sites are numbered by element in the order of the structure's list, and are given only where an element's atoms differ by 0.05 e or more.", "A Bader charge is not an oxidation state: in a salt it's usually smaller, and in an alloy it also counts how the atoms share the space.", "Our own script averages the atoms' charges, and gives any maximum of the density on a bond between two like atoms of a non-metal or metalloid to those atoms.", "The remaining notes are on the crystal's structure and ground state.", "In a crystal of molecules, the gap in r²SCAN+rVV10 was typically 35 to 45% narrower than by G₀W₀ in our tests."], "values": {"mean_charges_e": {"C": -0.1, "H": 0.1, "S": 0.36, "Br": -0.02}, "charges_of_unlike_sites_e": {"C1": -0.13, "C2": -0.3, "C3": -0.05, "C4": 0.07, "Br1": 0.0, "Br2": -0.05}, "mean_basin_volumes_Å3": {"C": 10.4, "H": 6.1, "S": 22.9, "Br": 33.9}}, "structure": {"cell": {"a": 16.839, "b": 3.904, "c": 18.753, "beta": 116.13}, "sites": [["C", "8f", 0.0298, 0.0882, 0.2918], ["C", "8f", 0.096, 0.1581, 0.4384], ["C", "8f", 0.1171, 0.0127, 0.8312], ["C", "8f", 0.1555, 0.0242, 0.4146], ["H", "8f", 0.2229, 0.0443, 0.9538], ["S", "8f", 0.0048, 0.2406, 0.1393], ["Br", "8f", 0.1156, 0.2465, 0.5426], ["Br", "8f", 0.1836, 0.2001, 0.7818]], "relaxed_in": "r²SCAN+rVV10", "starting_structure": "a measured one from the Crystallography Open Database"}, "ground_state": {"method": "r²SCAN+rVV10", "program": "our DFT code", "energy_above_hull_meV_per_atom": 274, "magnetic_order": "none"}, "run_times": {"this_property": ["Our DFT code, r²SCAN+rVV10 single point with Bader charges (32 atoms, 80 k-points): 30 s on 16 vCPUs (AMD EPYC)."]}}